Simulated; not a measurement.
{"formula": "WOCl4", "space_group": "I4", "property": "Seebeck coefficient against doping and temperature", "of": {"carriers": "electrons"}, "method": {"name": "Boltzmann equation at a constant relaxation time, on r²SCAN's bands with spin–orbit coupling and without rVV10", "program": "The DFT code and BoltzTraP2 26.3.1", "known_error": "In our only tests with gaps over 1 eV in r²SCAN, on three oxides and TiCoSb, whose gaps reach 2.2 eV, it fell short of all 14 measured coefficients, typically by a third."}, "notes": ["BoltzTraP2 interpolated the bands from 65 k-points that symmetry leaves distinct, and misses further points near the edges by about 3 meV.", "Each mass is that of one parabolic band with as many electrons and the same conductivity or Seebeck coefficient.", "The values without an axis are for grains of all orientations side by side.", "While one sign of carrier conducts, the coefficient depends on how the relaxation time changes with energy, and not on its length. The second set of values has scattering in proportion to the density of states, which in doped crystals missed measurements by more, nearly always falling short, and sometimes had the wrong sign.", "The highest power factor is sought among the dopings of 10¹⁷ to 10²¹ per cm³ that give the coefficient the carriers' own sign, and leave the Fermi level within 0.5 eV of the gap.", "Doping only moves the Fermi level in the static crystal's bands, which is crude at 10²¹ per cm³. Phonon drag and polarons are left out, and whether the crystal can be so doped or so heated isn't calculated.", "The remaining notes are on the crystal's structure and ground state.", "The gap of a halide in r²SCAN+rVV10 is typically 25 to 35% too narrow, by our tests."], "caution": "The crystal's structure or ground state is in some doubt; see the notes after the results.", "values": {"net_doping_per_cm3": [1e+18, 1e+19, 1e+20, 1e+21], "seebeck_coefficient_microvolt_per_K": {"300 K": [-628, -430, -238, -87], "600 K": [-720, -522, -326, -141], "900 K": [-763, -565, -367, -173]}, "seebeck_coefficient_with_scattering_by_density_of_states_microvolt_per_K": {"300 K": [-565, -368, -176, -28], "600 K": [-654, -456, -260, -77], "900 K": [-708, -510, -312, -120]}, "seebeck_coefficient_by_axis_microvolt_per_K": {"a": {"300 K": [-627, -429, -237, -84], "600 K": [-718, -519, -323, -138], "900 K": [-758, -560, -362, -167]}, "c": {"300 K": [-633, -435, -245, -102], "600 K": [-736, -538, -342, -159], "900 K": [-787, -589, -392, -200]}}, "conductivity_over_relaxation_time_1e18_per_ohm_m_s": {"300 K": [0.0092, 0.092, 0.89, 6.9], "600 K": [0.0065, 0.064, 0.63, 5.2], "900 K": [0.0044, 0.044, 0.43, 3.7]}, "conductivity_over_relaxation_time_by_axis_1e18_per_ohm_m_s": {"a": {"300 K": [0.012, 0.12, 1.1, 8.8], "600 K": [0.0081, 0.081, 0.79, 6.4], "900 K": [0.0055, 0.055, 0.54, 4.6]}, "c": {"300 K": [0.004, 0.04, 0.39, 3.3], "600 K": [0.0031, 0.031, 0.3, 2.6], "900 K": [0.0023, 0.023, 0.23, 2.0]}}, "fermi_level_above_the_conduction_band_bottom_eV": {"300 K": [-0.13, -0.07, 0.0, 0.1], "600 K": [-0.32, -0.2, -0.08, 0.06], "900 K": [-0.54, -0.36, -0.18, 0.01]}, "conductivity_mass_in_electron_masses": {"300 K": [3.1, 3.1, 3.2, 4.1], "600 K": [4.4, 4.4, 4.5, 5.5], "900 K": [6.4, 6.4, 6.5, 7.6]}, "seebeck_mass_in_electron_masses": {"300 K": [2.8, 2.8, 2.9, 3.1], "600 K": [2.9, 2.9, 2.9, 2.8], "900 K": [2.7, 2.7, 2.7, 2.5]}, "highest_power_factor_over_relaxation_time_1e10_W_per_m_K2_s": {"300 K": 6.2, "600 K": 11, "900 K": 11}, "doping_at_that_power_factor_per_cm3": {"300 K": 4e+20, "600 K": 6e+20, "900 K": 8e+20}, "seebeck_coefficient_at_that_power_factor_microvolt_per_K": {"300 K": -146, "600 K": -179, "900 K": -192}, "gap_of_these_bands_eV": 2.08}, "structure": {"cell": {"a": 8.429, "c": 3.901}, "sites": [["W", "2a", 0, 0, 0], ["O", "2a", 0, 0, 0.4438], ["Cl", "8c", 0.0705, 0.7396, 0.9256]], "relaxed_in": "r²SCAN+rVV10", "starting_structure": "a measured one from the Crystallography Open Database"}, "ground_state": {"method": "r²SCAN+rVV10", "program": "dft", "energy_above_hull_meV_per_atom": 0, "magnetic_order": "none"}, "notes_on_the_results": {"notes": ["The bands have a gap of 2.08 eV, against a gap of 2.12 eV without spin–orbit coupling.", "Within 0.3 eV of their bottom, the conduction bands have minima at Γ (one valley).", "The remaining notes are on the crystal's structure and ground state.", "Learned potentials relaxed some other structures of this formula and put them higher, and DFT didn't calculate them, so one may still be lower."]}, "run_times": {"this_property": ["r²SCAN single point, 2 runs (6 atoms): 6 s (81 k-points) and 10 s (320 k-points) on 4 vCPUs (AMD EPYC).", "r²SCAN single point with band energies, 3 runs (6 atoms, 81 k-points): from 7 s (bands at 13 k-points) to 10 s (bands at 80 k-points) on 4 vCPUs (AMD EPYC), summing to 25 s.", "r²SCAN+SOC single point with band energies, 2 runs (6 atoms, 81 k-points): 8 s (bands at 50 k-points) and 8 s (bands at 55 k-points) on 16 vCPUs (AMD EPYC).", "BoltzTraP2, band interpolation and Boltzmann transport (6 atoms, 20 bands, 65 irreducible k-points): 7 s on 4 vCPUs (AMD EPYC).", "BoltzTraP2, band interpolation and search for valleys (6 atoms, 20 bands, 65 irreducible k-points): 4 s on 4 vCPUs (AMD EPYC).", "Together these used 7.7 vCPU-minutes."]}}